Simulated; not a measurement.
{"formula": "Mg2CrTiN4", "space_group": "P2/m", "property": "optical response and colour of a metal", "method": {"name": "r²SCAN", "program": "dft", "known_error": "In our tests on 21 metals, its reflectance near 633 nm missed the measured one by 4 percentage points in the median, but by 19 to 28 in copper, TiN and AuAl₂, and in an earlier test by 38 in VN."}, "notes": ["The spectrum is that of independent particles, without local fields or spin–orbit coupling. The free electrons' damping isn't calculated, but taken as 0.1 eV. The transitions between bands are smeared by 0.1 eV, and their lifetimes, which would smooth peaks and dips, are left out.", "A reflectance is a flat surface's at normal incidence, and the colour is that of its mirror reflection in daylight. They and ε are means over polarisations. The film is free-standing and has that mean ε, and the sunlight is AM1.5G. The sphere is far smaller than the wavelength, and a value for a range is a mean over photon energy.", "These are the figures of the magnetic order that is given, and can change much with that order. The plasma energy and colour can be far off if the moments are false.", "The lowest plasmon is taken as the first energy at which ε₁ rises through zero with an ε₂ under 2, or under 5 if that zero is sharp. The strongest peak of energy loss can lie far higher. Over 8 eV ε₁ often grazes zero, so the plasmon can be many eV wide, and another zero could have counted. Its energy hasn't been tested against measurement.", "The remaining notes are on the crystal's structure and ground state.", "r²SCAN can give a metal moments that are too large, or that the real one lacks, and can choose the wrong order."], "caution": "The crystal's structure or ground state is in some doubt; see the notes after the results.", "structure": {"cell": {"a": 5.102, "b": 2.987, "c": 5.253, "beta": 108.97}, "sites": [["Mg", "1a", 0, 0, 0], ["Mg", "1e", 0.5, 0.5, 0], ["Cr", "1f", 0, 0.5, 0.5], ["Ti", "1g", 0.5, 0, 0.5], ["N", "2m", 0.2395, 0, 0.7267], ["N", "2n", 0.2547, 0.5, 0.2696]], "relaxed_in": "r²SCAN", "starting_structure": "a calculated one from the Alexandria database"}, "values": {"unscreened_plasma_energy_of_free_electrons_eV": 1.65, "least_unscreened_plasma_energy_over_polarisations_eV": 0.73, "polarisation_of_plasmon_and_onset": "in the direction in which the crystal conducts best", "lowest_plasmon_eV": 9.72, "interband_onset_eV": null, "reflectance_percent": {"450 nm": 36, "550 nm": 30, "633 nm": 26, "650 nm": 25}, "permittivity_at_633_nm": {"ε1": 8.9, "ε2": 2.3}, "interband_ε2": {"0.5 eV": 30, "0.75 eV": 17, "1 eV": 6.0, "1.25 eV": 2.5, "1.5 eV": 2.9, "2 eV": 2.4, "3 eV": 11, "5 eV": 7.3}, "colour_CIELAB": {"L*": 61, "a*": -2, "b*": -8, "C*": 8}, "sunlight_absorbed_by_an_opaque_piece_percent": 69, "daylight_through_a_10_nm_film_percent": 58, "width_of_hyperbolic_range_eV": 0.23, "absorption_of_a_small_sphere_in_water_um2_per_um3": {"400 to 700 nm": 6.1, "700 to 1350 nm": 7.2}, "mean_interband_ε2_from_800_to_2500_nm": 10}, "ground_state": {"method": "r²SCAN", "program": "dft", "energy_above_hull_meV_per_atom": 24, "magnetic_order": "ferromagnetic", "kind_of_order_is_decided_in_this_method": false}, "notes_on_the_results": {"notes": ["The free electrons' plasma energy is 1.65 eV (2.1 along b, 1.8 at 3° from a and 0.7 nearly perpendicular to the ab plane). The plasmon is given for light polarised in the direction in which the crystal conducts best. That polarisation's ε₁ first rises through zero at 0.36 eV, but with an ε₂ of 25 that is too damped to count as a plasmon. The lowest zero that is sharp, or has little loss, is the plasmon at 9.72 eV.", "Up to 8 eV, the mean ε₂ of the transitions between bands has local peaks of 30 at 0.5 eV, 11 at 3.1 eV and 9.0 at 6.1 eV. For light polarised in the direction in which the crystal conducts best, the ε₂ of the transitions between bands is already over 1 at 0.3 eV, the lowest energy that is looked at, so no onset is given. A clear window, in which it stays under 1 just above the plasmon, is looked for only where the plasmon lies under 5 eV.", "At 633 nm, depending on the polarisation, the reflectance runs from 24 to 27%, a contrast of 3 points.", "Between 0.5 and 5 eV, a small sphere of it in water absorbs with its most prominent peak at 1.15 eV, where its cross-section for each volume is 16 μm² per μm³ and ε is −2.8 + 3.5i for the polarisation that absorbs most. By 5 eV that cross-section has risen further, to 27. The sphere's plasmon needs ε₁ near −3.5 and a small ε₂.", "From 0.87 eV to 1.10 eV the crystal is hyperbolic: ε₁ is negative for one polarisation and positive for another, and in both larger in size than ε₂. The loss matters least at 1.00 eV, where ε is −8.8 + 7.5i along a and 5.7 + 2.1i perpendicular to the ab plane. Its lower end is set by the negative ε₁, and just beyond it ε is −16 + 16i at 7° from a. Its upper end is set by the negative ε₁, and just beyond it ε is −4.3 + 4.3i along a.", "The remaining notes are on the crystal's structure and ground state.", "The magnetic order is undecided, since the lowest states are too close to rank with confidence.", "Without a U, r²SCAN may turn an insulating nitride with moments into a metal: in our tests HSE06 opened a gap of over 0.3 eV in 12 of 40 such metals."]}, "run_times": {"this_property": ["r²SCAN single point with independent-particle optics (8 atoms, 1,152 k-points, 576-point k-mesh for the optics, 72 bands, k·p interpolation between the k-points, spin-polarised): 35 s on 16 vCPUs (AMD EPYC)."]}}